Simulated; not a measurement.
{"formula": "La2Pt4In5", "space_group": "Fmmm", "property": "electric field gradients and quadrupole couplings", "method": {"name": "r²SCAN", "program": "dft", "known_error": "These runs use's own PAW data, which differ from the ground state's."}, "notes": ["The gradients are for atoms at rest. Vzz is the tensor's principal value of largest size. A coupling is the size of eQVzz/h, for the isotope's tabulated quadrupole moment Q (Stone, IAEA, INDC(NDS)-0833, 2021). A site's number counts its element's sites in the structure's order.", "Spin–orbit coupling is left out, which can move the gradients at and beside Pt and In. In our tests it moved some heavy elements' by next to nothing, and Bi's in Bi₂Se₃ by over half.", "We haven't compared a gradient at Pt with measurement, so the known error doesn't cover it."], "caution": "Some of these results are doubtful; see the notes after them.", "values": {"sites": {"La": {"Vzz_1e21_V_per_m2": 15.3, "asymmetry": 0.62, "isotope": "139La", "quadrupole_coupling_size_MHz": 76.3, "highest_NQR_line_MHz": 15.7}, "Pt": {"Vzz_1e21_V_per_m2": -11.7, "asymmetry": 0.65, "Vzz_axis": "at 42° to its shortest bond (to In)"}, "In1": {"Vzz_1e21_V_per_m2": -17.4, "asymmetry": 0.44, "isotope": "115In", "quadrupole_coupling_size_MHz": 325, "highest_NQR_line_MHz": 53.4}, "In2": {"Vzz_1e21_V_per_m2": -6.22, "asymmetry": 0.33, "isotope": "115In", "quadrupole_coupling_size_MHz": 116, "highest_NQR_line_MHz": 19.2}, "In3": {"Vzz_1e21_V_per_m2": -13.6, "asymmetry": 0.69, "isotope": "115In", "quadrupole_coupling_size_MHz": 255, "highest_NQR_line_MHz": 40.8}}}, "structure": {"cell": {"a": 5.868, "b": 10.062, "c": 17.019}, "sites": [["La", "8i", 0, 0, 0.366], ["Pt", "16m", 0, 0.1464, 0.1327], ["In", "4a", 0, 0, 0], ["In", "8e", 0.25, 0.25, 0], ["In", "8f", 0.25, 0.25, 0.25]], "relaxed_in": "r²SCAN", "starting_structure": "a guess, made by putting other elements into a known structure and scaling its cell"}, "ground_state": {"method": "r²SCAN", "program": "dft", "energy_above_hull_meV_per_atom": 141, "magnetic_order": "none"}, "notes_on_the_results": {"notes": ["By Löwdin's projections in the DFT code, Pt's d orbitals hold 9.10 electrons, and dxy + dx²−y² − (dxz + dyz)/2 − dz² is +0.02, with z along the axis of Vzz. These counts move charge from anions to cations, so they compare only between sites with like neighbours, and to about 0.03 electron. A positive imbalance makes Vzz more positive, but uneven p orbitals, which aren't counted, often outweigh it.", "The gradient at Pt is what is left of large parts that cancel.", "At La, In1, In2 and In3, a coarser mesh of k-points may change the gradient by up to a quarter, or by 0.04 × 10²¹ V/m² where it is small."]}, "run_times": {"this_property": ["r²SCAN single point with electric field gradients (11 atoms, 768 k-points): 2.5 min on 4 vCPUs (Intel Xeon).", "r²SCAN single point with electric field gradients on a coarser k-mesh as a check (11 atoms, 375 k-points): 79 s on 4 vCPUs (Intel Xeon).", "r²SCAN single point (11 atoms, 375 k-points): 35 s on 4 vCPUs (AMD EPYC).", "Together these used 18 vCPU-minutes."]}}